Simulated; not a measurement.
{"material": "amorphous SiO₂/largely crystalline HfO₂ with an oxide layer of 50% Ho and 50% Tl", "family": "dipole layers between amorphous silica and largely crystalline hafnia", "design": {"dopant": "Ho", "codopant": "Tl", "share": 50}, "added_cations_1e14_per_cm2": {"Ho": 3.63, "Tl": 3.63}, "method": "Learned potentials made this structure. NEP89 quenched the two films, and PET-MAD relaxed them, and then, with every mass set to 25 u, melted the middle of the stack at 5000 K, held it at 3200 K for 4.5 ps, cooled it to 1400 K in 9 ps and then to 100 K, and relaxed it. r²SCAN in our DFT code at 500 eV (PAW, Γ point, dipole correction) then relaxed it for up to 12 steps, towards 0.12 eV/Å. Atoms tagged 0 stayed where the potentials put them, and those tagged 2 moved as one body. The undoped stacks' and crystalline oxides' values were calculated beforehand in our DFT code, with the same PAW files. A threshold shift is the vacuum step of a blank, which is the same stack with a layer of HfO₂, less this stack's. The learned potential is poor for open 4f shells, so it melted Y in place of Ho, and only the DFT relaxation tells the two apart. There Ho is trivalent, with its 4f electrons held in the core, so their levels are left out of the gap.", "check_against_measurements": "This method missed its check: for six elements, differences between mean shifts were 0.32 V off, where 0.25 was allowed and predicting no change gives 0.44. That supports a large change's direction, and not its size. The other quantities are unchecked. No measured shift was compared for Ho. No measured shift was compared for Tl.", "limits": "There is no silicon channel, gate metal or fixed charge, and the layer was put at the interface by hand. The potentials have no explicit long-range electrostatics. PET-MAD's energies favour large dipoles more than r²SCAN's do, so it probably exaggerates differences between layers. The slab's free faces can set its gap. The melt's height is fixed by an assumed volume for each oxide, which the added thickness mostly repeats.", "note": "This is one small glass. Its step scatters from glass to glass by 0.6 to 1.2 V, depending on the layer, so only the mean of many is a prediction. A state's shares are as our DFT code divides it among the atoms, and another division would give other shares.", "caution": "Some of these results are doubtful; see the notes after them.", "zero_of_the_shifts": "The blank only adds HfO₂ to HfO₂, which should shift nothing, yet its vacuum step lies 0.26 ± 0.05 V from that of the stack with no layer, for an unknown cause. So the zero of these shifts is unsure by about that much, and those from the blank were mostly more negative than the measured ones.", "threshold_shift_of_all_cells_V": {"mean": -0.807, "standard_error": 0.076, "cells": 126, "mean_from_the_stack_with_no_layer": -0.536}, "r2SCAN": {"vacuum_step_hafnia_less_silica_eV": -2.221, "slab_gap_eV": 3.151, "highest_filled_state_shares": {"O": 0.67, "Si": 0.04, "Hf": 0.0, "Tl": 0.28, "Ho": 0.01}, "lowest_empty_state_shares": {"O": 0.33, "Si": 0.0, "Hf": 0.08, "Tl": 0.38, "Ho": 0.2}, "threshold_shift_V": 1.473, "largest_force_left_eV_per_angstrom": 0.086, "dopants": {"Ho": {"effective_coordination_number": 4.36, "oxygen_bond_angstrom": 2.2, "share_of_its_oxygens_on_Si": 0.62, "share_of_its_oxygens_on_Hf": 0.46}, "Tl": {"effective_coordination_number": 2.84, "oxygen_bond_angstrom": 2.518, "share_of_its_oxygens_on_Si": 0.38, "share_of_its_oxygens_on_Hf": 0.69}}, "Si_O_Si_bridges": 41, "oxygens_on_one_Si": 14, "O_O_bonds": 0}, "structure_from_the_learned_potentials": {"cell_angstrom": [10.5, 10.5, 29.0], "elements": "O Si Si O Si Si O O O O O O O O Si Si O Si O O Si O Si O O O O O O O O O Si Si Si Si O Si O O O O O O O O O Si Si Si O O Si O Si Si Si O O Si O Si O O O O O O O O Si O O O O Hf O Hf Hf O O Hf O O Hf O O O O O O O O O Hf O O O O Hf Hf O Hf Hf Hf O O Hf O Hf O O Hf Hf Hf O Hf O Hf Hf O Hf O O O O O O O O O O O O Hf O O Hf O O Hf Hf O O Tl Tl Tl Ho O O Ho O O O Ho O O Ho O Tl", "tags": "0011110101001001111010101000011110000011100111111000010001011110000010012121122121112112222211121212122112222122222112121111111221211112222112121111111111111111", "positions_angstrom": [[3.792, 8.636, 7.736], [7.759, 6.128, 6.002], [9.844, 1.333, 9.617], [2.562, 9.873, 12.148], [10.495, 8.798, 9.05], [3.202, 0.911, 12.098], [2.529, 9.743, 5.806], [3.928, 5.208, 9.938], [0.84, 8.974, 7.61], [9.605, 7.4, 9.055], [9.82, 1.981, 8.138], [0.315, 0.647, 6.118], [0.955, 8.617, 10.342], [5.934, 2.507, 5.712], [5.158, 8.145, 8.477], [6.252, 0.379, 11.943], [7.66, 3.856, 11.92], [3.254, 0.794, 9.155], [4.776, 0.814, 12.551], [5.305, 6.587, 8.094], [7.89, 2.602, 18.496], [7.894, 6.068, 7.614], [4.398, 6.203, 14.023], [7.062, 10.428, 5.666], [6.38, 3.165, 9.672], [6.581, 5.103, 5.554], [7.075, 1.338, 7.864], [5.059, 8.904, 5.429], [7.426, 7.683, 5.594], [5.235, 8.296, 10.038], [6.633, 9.405, 12.4], [6.227, 0.62, 10.349], [7.819, 3.525, 10.336], [0.003, 4.905, 6.141], [1.467, 10.311, 6.891], [2.9, 5.617, 5.936], [6.392, 8.9, 7.734], [5.436, 4.038, 6.02], [1.84, 4.992, 11.762], [2.919, 7.37, 11.257], [8.551, 2.092, 10.26], [0.161, 3.307, 5.988], [8.515, 2.015, 5.815], [4.51, 5.024, 15.206], [0.475, 1.792, 10.658], [6.704, 3.067, 14.315], [3.165, 1.599, 10.589], [7.775, 2.792, 13.159], [6.086, 1.639, 9.103], [7.073, 1.446, 6.246], [10.377, 5.223, 7.74], [4.625, 1.343, 8.444], [3.629, 8.592, 6.1], [8.663, 4.81, 9.743], [6.535, 8.962, 6.095], [9.963, 1.967, 6.518], [4.356, 5.309, 8.359], [7.921, 3.792, 19.694], [9.2, 5.596, 5.42], [3.208, 5.75, 11.317], [3.165, 9.783, 9.718], [2.472, 8.871, 10.847], [9.69, 10.199, 9.363], [1.372, 5.433, 5.468], [4.016, 4.548, 5.348], [2.956, 5.472, 7.561], [5.168, 4.098, 7.635], [2.117, 0.875, 7.965], [9.312, 2.947, 13.744], [3.246, 7.139, 5.528], [9.157, 5.873, 8.593], [7.412, 1.299, 12.647], [4.361, 7.486, 23.652], [0.891, 1.162, 19.702], [0.863, 10.3, 23.607], [4.336, 2.648, 18.294], [4.347, 9.159, 20.036], [0.863, 3.68, 22.117], [4.363, 8.932, 22.13], [9.366, 7.815, 13.618], [6.115, 5.095, 21.635], [2.663, 5.328, 19.54], [0.756, 6.501, 19.339], [2.662, 9.224, 17.948], [4.362, 3.68, 22.119], [0.59, 4.835, 14.763], [4.358, 6.512, 19.879], [6.114, 10.345, 21.645], [0.862, 5.046, 23.592], [7.86, 10.3, 23.606], [7.865, 5.047, 23.592], [2.613, 5.094, 21.636], [7.894, 2.966, 16.914], [0.827, 7.187, 16.18], [2.596, 0.086, 19.5], [7.86, 2.242, 23.648], [2.846, 6.642, 17.853], [7.86, 7.487, 23.65], [9.241, 1.728, 18.742], [6.111, 6.342, 23.222], [6.242, 4.117, 15.94], [4.36, 2.24, 23.65], [0.863, 8.934, 22.132], [9.542, 3.886, 15.722], [9.759, 10.355, 19.51], [2.613, 2.565, 21.834], [9.613, 7.819, 21.84], [7.862, 8.933, 22.131], [9.611, 10.346, 21.65], [6.118, 5.503, 19.424], [6.111, 7.819, 21.839], [2.612, 10.346, 21.647], [9.612, 6.341, 23.222], [9.611, 1.098, 23.231], [2.612, 6.342, 23.222], [0.932, 9.145, 20.005], [9.663, 5.28, 19.494], [0.862, 2.242, 23.646], [1.034, 8.014, 17.969], [6.112, 1.095, 23.229], [5.63, 9.513, 17.82], [4.369, 7.966, 18.369], [4.257, 3.948, 19.983], [2.586, 1.511, 17.922], [0.89, 3.955, 19.984], [5.746, 4.23, 17.953], [7.87, 9.596, 19.913], [9.611, 2.567, 21.836], [4.366, 10.298, 23.604], [4.326, 1.165, 19.7], [4.363, 5.046, 23.592], [0.318, 2.357, 16.358], [2.597, 4.007, 17.928], [10.041, 9.34, 17.833], [6.02, 10.43, 19.521], [9.613, 5.094, 21.634], [6.11, 2.566, 21.836], [7.861, 3.681, 22.117], [2.613, 7.82, 21.84], [4.993, 2.396, 16.412], [0.863, 2.647, 18.264], [2.612, 1.097, 23.23], [8.019, 6.368, 19.319], [0.862, 7.486, 23.651], [7.888, 7.728, 17.121], [1.698, 0.508, 15.445], [6.009, 0.569, 15.52], [2.365, 5.387, 16.098], [2.917, 6.782, 14.392], [5.668, 7.145, 14.2], [7.414, 8.315, 14.01], [2.333, 1.839, 13.094], [10.11, 4.428, 17.716], [4.341, 5.586, 12.501], [0.818, 3.12, 12.31], [6.552, 1.724, 18.755], [5.86, 6.792, 17.856], [0.665, 6.921, 13.971], [7.961, 5.167, 15.642], [6.7, 7.063, 11.167]]}, "structure_after_r2SCAN": {"cell_angstrom": [10.5, 10.5, 29.0], "elements": "O Si Si O Si Si O O O O O O O O Si Si O Si O O Si O Si O O O O O O O O O Si Si Si Si O Si O O O O O O O O O Si Si Si O O Si O Si Si Si O O Si O Si O O O O O O O O Si O O O O Hf O Hf Hf O O Hf O O Hf O O O O O O O O O Hf O O O O Hf Hf O Hf Hf Hf O O Hf O Hf O O Hf Hf Hf O Hf O Hf Hf O Hf O O O O O O O O O O O O Hf O O Hf O O Hf Hf O O Tl Tl Tl Ho O O Ho O O O Ho O O Ho O Tl", "tags": "0011110101001001111010101000011110000011100111111000010001011110000010012121122121112112222211121212122112222122222112121111111221211112222112121111111111111111", "positions_angstrom": [[3.792, 8.636, 7.736], [7.759, 6.128, 6.002], [9.905, 1.327, 9.613], [2.631, 9.847, 12.138], [10.532, 8.776, 9.057], [3.365, 0.838, 12.081], [2.529, 9.743, 5.806], [3.923, 5.192, 9.924], [0.84, 8.974, 7.61], [9.609, 7.396, 9.066], [9.82, 1.981, 8.138], [0.315, 0.647, 6.118], [1.022, 8.54, 10.319], [5.934, 2.507, 5.712], [5.158, 8.145, 8.477], [6.398, 0.206, 11.837], [7.78, 3.782, 11.908], [3.262, 0.792, 9.151], [4.936, 0.618, 12.492], [5.305, 6.587, 8.094], [8.304, 2.164, 18.24], [7.894, 6.068, 7.614], [4.729, 6.004, 13.946], [7.062, 10.428, 5.666], [6.391, 3.113, 9.719], [6.581, 5.103, 5.554], [7.075, 1.338, 7.864], [5.059, 8.904, 5.429], [7.426, 7.683, 5.594], [5.2, 8.268, 10.045], [6.864, 9.241, 12.272], [6.285, 0.5, 10.26], [7.864, 3.482, 10.313], [0.003, 4.905, 6.141], [1.467, 10.311, 6.891], [2.9, 5.617, 5.936], [6.392, 8.9, 7.734], [5.436, 4.038, 6.02], [1.971, 5.027, 11.887], [2.971, 7.357, 11.347], [8.591, 2.053, 10.231], [0.161, 3.307, 5.988], [8.515, 2.015, 5.815], [4.837, 4.744, 15.035], [0.546, 1.796, 10.638], [6.98, 2.817, 14.226], [3.248, 1.582, 10.607], [7.988, 2.599, 13.013], [6.094, 1.606, 9.101], [7.073, 1.446, 6.246], [10.377, 5.223, 7.74], [4.625, 1.343, 8.444], [3.629, 8.592, 6.1], [8.665, 4.782, 9.71], [6.535, 8.962, 6.095], [9.963, 1.967, 6.518], [4.356, 5.309, 8.359], [8.379, 3.341, 19.441], [9.2, 5.596, 5.42], [3.326, 5.75, 11.334], [3.174, 9.78, 9.71], [2.523, 8.844, 10.844], [9.764, 10.187, 9.401], [1.372, 5.433, 5.468], [4.016, 4.548, 5.348], [2.956, 5.472, 7.561], [5.168, 4.098, 7.635], [2.117, 0.875, 7.965], [9.544, 2.677, 13.548], [3.246, 7.139, 5.528], [9.157, 5.873, 8.593], [7.579, 1.131, 12.484], [4.785, 7.043, 23.371], [1.306, 0.719, 19.433], [1.287, 9.857, 23.326], [4.722, 2.212, 18.056], [4.778, 8.693, 19.747], [1.287, 3.237, 21.836], [4.787, 8.489, 21.849], [9.692, 7.415, 13.439], [6.539, 4.652, 21.354], [3.075, 4.896, 19.265], [1.172, 6.077, 19.098], [3.085, 8.772, 17.662], [4.786, 3.236, 21.838], [0.917, 4.434, 14.454], [4.782, 6.082, 19.593], [6.539, 9.902, 21.364], [1.286, 4.602, 23.311], [8.284, 9.856, 23.326], [8.289, 4.604, 23.311], [3.037, 4.651, 21.355], [8.294, 2.575, 16.671], [1.134, 6.68, 15.968], [3.011, -0.366, 19.212], [8.284, 1.799, 23.367], [3.233, 6.197, 17.58], [8.284, 7.043, 23.37], [9.668, 1.293, 18.451], [6.536, 5.899, 22.941], [6.579, 3.898, 15.816], [4.784, 1.797, 23.369], [1.287, 8.49, 21.851], [9.88, 3.526, 15.529], [10.174, 9.922, 19.224], [3.037, 2.122, 21.554], [10.037, 7.376, 21.56], [8.286, 8.49, 21.85], [10.035, 9.902, 21.37], [6.556, 5.103, 19.181], [6.536, 7.376, 21.558], [3.036, 9.903, 21.367], [10.036, 5.897, 22.941], [10.035, 0.655, 22.95], [3.036, 5.898, 22.941], [1.348, 8.705, 19.724], [10.086, 4.862, 19.236], [1.286, 1.799, 23.366], [1.446, 7.575, 17.7], [6.536, 0.651, 22.948], [6.071, 9.034, 17.541], [4.79, 7.508, 18.054], [4.626, 3.504, 19.729], [2.982, 1.067, 17.655], [1.3, 3.516, 19.712], [6.21, 3.738, 17.823], [8.298, 9.138, 19.646], [10.035, 2.124, 21.556], [4.79, 9.855, 23.323], [4.748, 0.696, 19.415], [4.787, 4.602, 23.312], [0.7, 1.986, 16.084], [2.995, 3.578, 17.657], [10.478, 8.931, 17.541], [6.447, 9.96, 19.234], [10.037, 4.651, 21.354], [6.534, 2.123, 21.555], [8.285, 3.238, 21.837], [3.037, 7.377, 21.559], [5.371, 2.075, 16.189], [1.271, 2.21, 17.992], [3.036, 0.653, 22.949], [8.439, 5.949, 19.076], [1.286, 7.043, 23.37], [8.322, 7.284, 16.798], [2.006, 0.086, 15.19], [6.531, 0.344, 15.31], [2.662, 4.958, 15.857], [3.256, 6.555, 14.365], [6.047, 6.89, 14.117], [7.775, 8.062, 13.756], [2.561, 1.782, 13.117], [10.554, 4.046, 17.453], [4.573, 5.524, 12.379], [1.036, 3.033, 12.329], [7.001, 1.244, 18.495], [6.253, 6.267, 17.511], [1.032, 6.542, 13.707], [8.338, 4.858, 15.529], [6.756, 6.989, 10.992]]}, "notes_on_the_results": {"known_limit": "Where our DFT code holds a lanthanide's 4f shell in the core, it uses pslibrary's PAW files with an added f projector. That projector was set by agreement with VASP, so a repeat in VASP isn't wholly independent. "}, "run_times": ["melt and quench of 2 cells with the learned potential PET-MAD, 64 runs (160 atoms): 2,707 to 10,926 s each on 4 vCPUs (AMD EPYC, Intel Xeon).", "r²SCAN relaxation in our DFT code, 126 runs (160 atoms): 123 to 1,698 s each on 16 vCPUs (AMD EPYC, Intel Xeon).", "HSE06 single point in our DFT code, 4 runs (160 atoms): 469 to 783 s each on 16 vCPUs (AMD EPYC, Intel Xeon)."]}